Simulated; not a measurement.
{"formula": "SrGa2Si2O8", "space_group": "P2_1/c", "property": "point defect", "of": {"defect": "P on Si's site", "site": ["Si", "4e", 0.4463, 0.7008, 0.062]}, "method": {"name": "HSE06 supercell at one k-point, with the atoms held where r²SCAN left them after a search in PBEsol, and corrected for its size", "program": "VASP 6.6.1, with our DFT code for the band gap and the permittivities, and pydefect 0.10.1 for the correction"}, "notes": ["Only the nearest neighbours are listed, so longer bonds may be left out.", "The remaining notes are on the crystal's structure and ground state.", "The gap in r²SCAN is typically 20 to 30% too narrow, by our tests."], "caution": "Some of these results are doubtful; see the notes after them.", "structure": {"cell": {"a": 8.406, "b": 9.512, "c": 9.01, "beta": 90.72}, "sites": [["Sr", "4e", 0.2484, 0.0865, 0.1113], ["Ga", "4e", 0.0731, 0.6902, 0.0534], ["Ga", "4e", 0.4305, 0.0747, 0.7282], ["Si", "4e", 0.0595, 0.0817, 0.7435], ["Si", "4e", 0.4463, 0.7008, 0.062], ["O", "4e", 0.0115, 0.0689, 0.3098], ["O", "4e", 0.0593, 0.6285, 0.6232], ["O", "4e", 0.0635, 0.1932, 0.6074], ["O", "4e", 0.2365, 0.0741, 0.8197], ["O", "4e", 0.2747, 0.6441, 0.0067], ["O", "4e", 0.4261, 0.1965, 0.5727], ["O", "4e", 0.4382, 0.6363, 0.6193], ["O", "4e", 0.4842, 0.0985, 0.3058]], "relaxed_in": "r²SCAN", "starting_structure": "a calculated one from the Materials Project"}, "values": {"host_band_gap_eV": 5.97, "stable_charges": null, "transition_levels": [{"charges": "+1/-1", "above_valence_band_eV": null, "below_conduction_band_eV": null}]}, "ground_state": {"method": "r²SCAN", "program": "our DFT code", "energy_above_hull_meV_per_atom": 0, "magnetic_order": "none"}, "notes_on_the_results": {"notes": ["Charges from +1 to −1 were calculated, in a supercell of 104 atoms whose images lie 12.2 Å apart. There, at one mean-value k-point, away from Γ, VASP relaxed 13 defect structures with PBEsol, and then, with r²SCAN, the best at each charge that the defect held. A relaxation stops, often at its first step in the second functional, once it is predicted to gain under 4 meV more in the first or 8 meV in the second, and that gain is counted. One that runs out of steps may have up to 50 meV left. The size correction (after Kumagai and Oba) uses a static permittivity of 6.5 to 7.1 by axis. Of two sites it is on the one that is lowest at a charge of +1, by 0.07 eV in PBEsol. Its other charges were started only there, and on another site its levels may differ.", "VASP then ran HSE06 on three of the defect's structures and on the perfect cell, with the atoms held. Those are the states that were stable in r²SCAN or might become so, and the hybrid hasn't tested any other charge. The valence-band top is the perfect cell's highest level, moved by r²SCAN's step from its k-point to the true top, and the gap of 6.0 eV is HSE06's by our DFT code.", "As the Fermi level rises through the gap, the defect's charge seems to go from +1 to −1. (+1/−1) isn't settled: at a charge of 0, the study in r²SCAN, with self-interaction taken out, traps its electron, and the hybrid binds it less than that study does, and by under 0.6 eV if at all, on a structure from that study. Whatever that state's energy, the charges +1 and −1 cross 5.76 eV above the valence-band top and 0.21 eV below the conduction-band bottom, so the donor level is at least that deep. The charge of −1 may not be stable at all, since the state at a charge of 0 may lie lower.", "Counting from the valence-band top, the study from r²SCAN's energies, in the same gap, has (+1/0) at 5.06 eV. That study's energy at a charge of 0 isn't plain r²SCAN's, whose self-interaction tends to spread a carrier. The trapped electron's energy is taken from its orbital, as calculated in the same structure without that carrier.", "At a charge of +1, it has 4 O at 1.54 Å, where Si had 4 O at 1.61 to 1.64 Å. At a charge of −1, it has 3 O at 1.58 Å, where Si had 4 O at 1.61 to 1.64 Å (of which 1 O is now 2.78 Å away), and lies 0.3 Å off the site, and one O atom has moved 1.5 Å away from the defect's site.", "With self-interaction taken out, the study in r²SCAN traps an electron 0.91 eV from the conduction-band bottom, at a charge of 0. Methods can differ by half an eV or more on such a carrier, even on one structure.", "At a charge of +1 at least one starting structure didn't settle, or rearranged the whole cell, and is left out.", "These further numbers aren't settled. A state at a charge of 0 isn't counted, since a carrier is bound less than in r²SCAN with its self-interaction taken out. If it is counted, then by HSE06's own states, at +1, 0 and −1, (+1/0) lies 0.03 eV inside the conduction band.", "No starting structure put a second electron into the first one's distortion, so a state with two may lie lower than any here, which would deepen its level or add one.", "HSE06 often makes so wide a gap too narrow, by a few tenths of an eV or, in the widest, by over 2 eV, so levels may lie further from one edge or both than is given, and one just inside the true gap may be missed.", "The remaining notes are on the crystal's structure and ground state.", "Learned potentials relaxed some other structures of this formula and put them higher, and DFT didn't calculate them, so one may still be lower."], "on_the_method": {"known_error": "Twenty donors' levels were 0.13 eV from measured ones on average, but the eight deeper than 0.1 eV were 0.3 off and the worst 1.2."}}, "run_times": {"this_property": ["Our DFT code, r²SCAN single point (52 atoms, 16 k-points): 17 s on 16 vCPUs (Intel Xeon).", "Our DFT code, HSE06 single point (52 atoms, 8 k-points): 2.5 min on 32 vCPUs (Intel Xeon).", "Our DFT code, r²SCAN single point with band energies (52 atoms, 36 k-points, bands at 4 k-points): 33 s on 16 vCPUs (Intel Xeon).", "Our DFT code, r²SCAN DFPT Γ-point phonons, permittivity and Born charges with their ground state (52 atoms, 16 k-points, further k-points of its own for the field's response): 5.0 min on 16 vCPUs (Intel Xeon).", "pydefect, finite-size charge corrections, 20 runs: 2 to 3 s each on 4 vCPUs (AMD EPYC), summing to 48 s.", "Its runs, timed or not, include those on the perfect crystal, and the semilocal search for the defect's structures."]}}